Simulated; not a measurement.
{"formula": "Fe2TaTe3", "space_group": "P2_1/m", "property": "one free layer's structure and bands, and the energy to peel it off the crystal", "method": {"name": "r²SCAN+rVV10", "program": "dft", "known_error": "Layers with moments or a Hubbard U are all but untested against measurement, and in our tests of r²SCAN+rVV10 on others its exfoliation energies lay within the wide scatter of measurements for three crystals and 35% under the one measurement for a fourth, and of gapless layers only graphene has been compared, whose work function it put 0.3 eV too low."}, "notes": ["The layer's values leave out spin–orbit coupling.", "The free layer keeps the order of spins that it has within the crystal, and no other was tried.", "r²SCAN can give a metal moments that the real one lacks, so the layer's may be false, and so may the bands that it has with them.", "The shortest contact between the crystal's layers is Te–Te.", "The layer was relaxed with about 14 Å of vacuum between its images, keeping its symmetry, and wasn't tested for distortions or unstable vibrations. Its cell is converged to about 0.3% by its stress, with any steps made between relaxations in fixed cells.", "The space group and the ground state are the bulk crystal's, as are the sizes of the errors in the later notes, though their warnings about the method hold for the layer too.", "The remaining notes are on the crystal's structure and ground state.", "r²SCAN+rVV10 can give a metal moments that are too large, or that the real one lacks, and can choose the wrong order.", "r²SCAN puts the magnetic metals Cr, Fe and Co too low in energy beside many of their compounds, so this crystal's energy above the hull may be too high."], "caution": "Some of these results are doubtful; see the notes after them.", "values": {"exfoliation_energy_meV_per_Å2": 21.9, "exfoliation_energy_meV_per_atom": 73, "layer_band_gap_eV": 0.0, "layer_states_at_fermi_level_per_eV_per_atom": 0.19, "layer_band_overlap_eV": 0.66, "layer_work_function_eV": 4.49, "layer_magnetic_order": "ferrimagnetic", "layer_net_moment_μB_per_formula_unit": 4.77, "layer_thickness_between_outermost_nuclei_Å": 3.98, "layer_strain_when_freed_percent": 0.0, "layer_spacing_in_the_crystal_Å": 7.12, "shortest_contact_between_layers_Å": 3.88}, "structure": {"free_layer": {"layer_group_in_its_standard_setting": "p2_1/m11", "cell": {"a": 3.675, "b": 10.935, "gamma": 90.0}, "columns": ["element", "x", "y", "height_Å", "moment_within_its_sphere_μB"], "atoms": [["Fe", 0.75, 0.9698, -0.665, 2.6], ["Fe", 0.75, 0.5875, -0.014, 2.79], ["Fe", 0.25, 0.4125, 0.014, 2.79], ["Fe", 0.25, 0.0302, 0.665, 2.6], ["Ta", 0.75, 0.2179, -0.209, -0.4], ["Ta", 0.25, 0.7821, 0.209, -0.4], ["Te", 0.25, 0.096, -1.988, 0.0], ["Te", 0.75, 0.4162, -1.884, -0.01], ["Te", 0.75, 0.7559, -1.877, 0.01], ["Te", 0.25, 0.2441, 1.877, 0.01], ["Te", 0.25, 0.5838, 1.884, -0.01], ["Te", 0.75, 0.904, 1.988, 0.0]], "relaxed_in": "r²SCAN+rVV10"}, "bulk_crystal": {"cell": {"a": 7.886, "b": 3.675, "c": 10.382, "beta": 107.92}, "sites": [["Fe", "2e", 0.0353, 0.25, 0.4408], ["Fe", "2e", 0.5908, 0.25, 0.0869], ["Ta", "2e", 0.2351, 0.25, 0.7098], ["Te", "2e", 0.5962, 0.25, 0.834], ["Te", "2e", 0.7116, 0.25, 0.4883], ["Te", "2e", 0.9409, 0.25, 0.173]], "relaxed_in": "r²SCAN+rVV10", "starting_structure": "a guess, made by putting other elements into another crystal's structure, and relaxing or resizing it with learned potentials"}}, "ground_state": {"method": "r²SCAN+rVV10", "program": "dft", "energy_above_hull_meV_per_atom": 21, "magnetic_order": "ferrimagnetic", "kind_of_order_is_decided_in_this_method": false}, "notes_on_the_results": {"notes": ["The layer's bands overlap only slightly, and the method makes gaps too narrow, so the real layer may have one.", "The remaining notes are on the crystal's structure and ground state.", "The magnetic order is undecided, since the lowest states are too close to rank with confidence."]}, "run_times": {"this_property": ["r²SCAN+rVV10 single point, 9 runs (12 atoms, spin-polarised): from 19 s (75 k-points, cell with vacuum) to 1.9 min (750 k-points) on 16 vCPUs (AMD EPYC), summing to 11 min.", "r²SCAN+rVV10 relaxation in a fixed cell, 3 runs (12 atoms, 75 k-points, spin-polarised, cell with vacuum, 5 steps): 29 to 37 s each on 16 vCPUs (AMD EPYC), summing to 95 s.", "r²SCAN+rVV10 single point with band energies, 3 runs (12 atoms, 75 k-points, spin-polarised, cell with vacuum): from 40 s to 51 s (both of those: bands at 57 k-points) on 16 vCPUs (AMD EPYC), summing to 2.3 min.", "Together these used 4.0 vCPU-hours."]}}